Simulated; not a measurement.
{"formula": "Sr3CaIrO6", "space_group": "R-3c", "property": "relaxed structure and formation energy", "method": {"name": "r²SCAN", "program": "Our DFT code, and our DFT code for spin–orbit coupling, in r²SCAN's locally collinear form", "known_error": "On oxides and halides in our tests, it missed measured formation enthalpies by 0.07 eV per atom and volumes by 1% on average. Its competing phases and elements may have used any of our builds. Put on one zero, their energies agreed within 0.13 meV per atom in nine of ten, but about one magnetic run in fifty ended in another state."}, "notes": ["A learned potential took the relaxation's first steps, and DFT finished it. No distortion of lower symmetry was looked for, except any that an order of spins or orbitals brings, so the crystal may be unstable against one.", "The values with spin–orbit coupling rest on a further run, with no atom moved and the spins started along c. All the others leave it out. In our tests on six compounds, our DFT code and VASP differed by 0.01 eV per atom on average in the coupling's effect on the formation energy.", "The hull is built from a list of measured and predicted phases of these elements, in the same method. Most of those were relaxed by a learned potential and then loosely by DFT, which in a few left the potential's cell as it was.", "In our tests the cohesive energies of 22 transition metals missed by 0.4 eV per atom on average, and a compound carries its elements' errors in proportion.", "The formation energy is relative to fcc Sr (ferromagnetic in r²SCAN, unlike the real metal; the moments lower that metal by about 8 meV per Sr atom), fcc Ca, fcc Ir and O₂ molecules.", "Our list of phases has no other structure of this formula, so none was compared.", "Its two gaps alone don't show whether spin–orbit coupling has inverted the bands.", "The magnetic orders were compared without spin–orbit coupling, which is strong on Ir, and can change which is lowest.", "r²SCAN can choose the wrong magnetic order, or give one to a crystal that really has none."], "caution": "Some of these results are doubtful; see the notes after them.", "structure": {"cell": {"a": 9.743, "c": 11.459}, "sites": [["Sr", "18e", 0.3639, 0, 0.25], ["Ca", "6a", 0, 0, 0.25], ["Ir", "6b", 0, 0, 0], ["O", "36f", 0.0239, 0.1798, 0.3946]], "relaxed_in": "r²SCAN", "before_relaxation": {"source": "a calculated one from the Materials Project", "space_group": "R-3c", "cell": {"a": 9.832, "c": 11.579}, "sites": [["Sr", "18e", 0.3637, 0, 0.25], ["Ca", "6a", 0, 0, 0.25], ["Ir", "6b", 0, 0, 0], ["O", "36f", 0.0241, 0.1802, 0.3944]]}}, "values": {"formation_energy_eV_per_atom": -2.575, "energy_above_hull_meV_per_atom": 0, "cohesive_energy_eV_per_atom": 5.45, "band_gap_eV": 0.14, "gap_is_direct": false, "least_direct_gap_eV": 0.21, "density_g_per_cm3": 6.25, "volume_Å3_per_atom": 14.27, "magnetic_order": "ferromagnetic", "kind_of_order_is_decided_in_this_method": true, "net_moment_μB_per_formula_unit": 1.0, "formation_energy_with_spin_orbit_eV_per_atom": -2.592, "band_gap_with_spin_orbit_eV": 0.35, "dimensions_of_bonding": 3, "is_polar": false, "nearest_neighbours_Å": {"Ir–O": 2.04, "Ca–O": 2.34, "Sr–O": 2.54}, "neighbours": {"Sr": "8 O at 2.54 to 2.77 Å", "Ca": "6 O at 2.34 Å [distorted CaO₆ trigonal prism]", "Ir": "6 O at 2.04 Å [IrO₆ octahedron]", "O": "1 Ir at 2.04 Å, 1 Ca at 2.34 Å and 4 Sr at 2.54 to 2.77 Å"}, "shortest_distances_of_other_pairs_Å": {"Ca–Ir": 2.86, "Sr–Ir": 3.25, "Sr–Ca": 3.54, "Sr–Sr": 3.65}, "lowest_mixture_of_other_formulas": [{"formula": "Sr7CaIr2O12", "space_group": "R32", "share_of_atoms": 0.769, "formation_energy_eV_per_atom": -2.536, "structure_is_from": "the Materials Project"}, {"formula": "Sr2CaIrO6", "space_group": "P2_1/c", "share_of_atoms": 0.14, "formation_energy_eV_per_atom": -2.367, "structure_is_from": "the Materials Project"}, {"formula": "CaO", "space_group": "Fm-3m", "share_of_atoms": 0.084, "formation_energy_eV_per_atom": -3.219, "structure_is_from": "the Materials Project"}, {"formula": "Ir", "share_of_atoms": 0.007}], "energy_above_that_mixture_meV_per_atom": -23}, "notes_on_the_results": {"notes": ["Through its 8 O, Sr shares faces with 4 Sr and 2 Ir, edges with 4 Sr and 3 Ca, and corners with 4 Sr, 2 Ca and 2 Ir. Through its 6 O, Ca shares faces with 2 Ir, edges with 9 Sr, and corners with 6 Sr. Through its 6 O, Ir shares faces with 6 Sr and 2 Ca, and corners with 6 Sr.", "The relaxed crystal is itself among the listed phases, one from the Materials Project, and the Materials Project or the COD lists a sample in its space group.", "A distortion to a lower symmetry strains the crystal by up to 0.8% and shifts atoms by up to 0.03 Å, which is averaged out in the structure that is given. Before that averaging, Ir has 6 O (2 at 2.02, 2 at 2.03 and 2 at 2.08 Å).", "The band gap is indirect, from a point near k = (0.12, 0.12, 0) to a point near k = (0.32, 0, 0.57). Both edges of the gap belong to the minority spin. The least direct gap within one spin lies at a point near k = (0.11, 0.11, 0). Here k is in the reciprocal axes of the conventional cell.", "Without a U, the gap in r²SCAN of a compound with moments on an open d shell can be several times too narrow.", "Spin–orbit coupling takes its largest spin moment from 0.47 to 0.10 μB.", "The two runs' gaps are 0.35 eV with the coupling and 0.15 eV without it. The gap with the coupling is given as it stands, so its difference from the ground state's own gap includes the change of PAW data. With the coupling, single spins ended up to 68° from their starting order and axis, so its changes include that.", "With spin–orbit coupling, Ir's spin density can point many ways within each atom, and r²SCAN has no unique form for that. The run with it takes the locally collinear form, which follows the spin's direction at each point. The gap and Ir's spin can depend strongly on that choice, and on the code. The projected form, which is our DFT code's default and takes only the spin along one axis, tends to give narrower gaps, and the multicollinear form wider ones. None is known to be the most accurate. We haven't tested this form's energies or densities of states against another code."]}, "run_times": {"relaxation_and_ground_state": ["Our DFT code, r²SCAN single point, 3 runs (22 atoms): from 10 s (108 k-points, light settings) to 13 s (54 k-points, spin-polarised, light settings) on 4 vCPUs (AMD EPYC), summing to 36 s.", "Our DFT code, r²SCAN single point, 21 runs (spin-polarised): from 7 s (22 atoms, 54 k-points, light settings) to 82 s (44 atoms, 64 k-points) on 16 vCPUs, summing to 8.7 min.", "Our DFT code, r²SCAN relaxation, 5 runs (spin-polarised): from 14 s (22 atoms, 128 k-points, 4 steps) to 4.5 min (44 atoms, 72 k-points, 8 steps) on 16 vCPUs, summing to 7.1 min.", "Our DFT code, r²SCAN single point with band energies, 3 runs (22 atoms, 128 k-points, spin-polarised): from 22 s (bands at 15 k-points) to 31 s (bands at 131 k-points) on 16 vCPUs (AMD EPYC), summing to 78 s.", "Our DFT code, r²SCAN single point with band energies (22 atoms, 36 k-points, bands at 21 k-points, spin-polarised): 21 s on 16 vCPUs (Intel Xeon).", "Our DFT code, r²SCAN+SOC single point with band energies (22 atoms, 36 k-points, bands at 21 k-points, with a search for the band edges over many further k-points): 2.5 min on 16 vCPUs (Intel Xeon).", "Together these used 5.4 vCPU-hours."]}}